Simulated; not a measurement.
{"stack_from_the_bottom_up": "Mo(110) | 7 atomic planes of N-terminated WC-type TaN(0001) | Mo(110)", "subject": "The electrical resistance and the adhesion of a thin crystalline layer between two conductors, as at the floor of a via in a chip's wiring.", "series": ["Conductors on both sides of 7 atomic planes of N-terminated WC-type TaN(0001) (what changes is the conductor, and with it the match of the lattices)", "Liners between two crystals of Mo(110) (what changes is the liner, which is one sheet, a film of about 1 nm, or a few such films)"], "method": {"structure": "Plane-wave PAW r²SCAN in our DFT code, at 0 K, with a smooth cutoff centred on 510 eV and no spin–orbit coupling. The slab has 246 atoms and 105 Å², with vacuum beyond it and a dipole correction. Its crystals share one plane lattice, at which each bulk was relaxed along the normal. Each lead's outer planes keep that bulk's spacing, and the upper ones move as one block. The rest was relaxed with 8 k-points in the plane and 0.2 eV of Gaussian smearing, without spin.", "search": "The learned potentials PET-MAD-XS and PET-MAD proposed forms, in 540 relaxations and short anneals. Those varied each crystal's translation and twin, and the number of each lead's atoms at its face (by whole formula units), which come from or go to its bulk. 2 of 2 independent searches ended within 0.01 J/m² of PET-MAD's lowest. r²SCAN relaxed 6 forms, and the lowest that kept both leads' crystals whole is given, whose start PET-MAD had put 0.04 J/m² over its own. The faces, their terminations and orientation, and the repeat were chosen, and not searched. The interfaces were kept sharp, so mixing and reaction weren't tried.", "resistance": "Landauer transmission at zero bias between two semi-infinite perfect crystals, from plane-wave PAW DFT in our DFT code, in r²SCAN, PBEsol and LAK (the meta-GGA of Lebeda, Aschebrock and Kümmel), all on one structure. The junction's potential comes from a slab of 396 atoms, with about 15 Å or more of each crystal, k-points that span 38 Å or more, a Gaussian smearing of 0.1 eV and no search for lower electronic states. Each crystal's potential comes from a bulk run of its own. The plane waves fade out smoothly around 510 eV in r²SCAN, 480 eV in PBEsol and 570 eV in LAK. The conductance per area, G, is averaged over the electrons' energies at 300 K, with the atoms at rest, and is summed over 50 inequivalent k-points in r²SCAN, on a fixed mesh of 12×8. With G₁ and G₂ the perfect crystals' ballistic conductances, the specific resistance is 1/G − (1/G₁ + 1/G₂)/2, a formula that takes the arriving electrons' directions to be randomised. 1 fΩ m² is 10⁻¹⁵ Ω m².", "adhesion": "The work of adhesion parts two materials. A bare lead is left with a perfect, pure face, for which any atoms come from or go to its bulk, and a film stays on its other side. The stack has the same layers from both ends, so only its upper side was parted. Each half keeps the stack's plane lattice, and was shaken and relaxed by r²SCAN, with no search for reconstructions. The energies are single points with 18 k-points and 0.15 eV of smearing, extrapolated to none, each with a search for lower electronic states, which tries other magnetic orders in r²SCAN only. PBEsol and RPBE use r²SCAN's structures, scaled evenly to their own mean volume of the two leads."}, "checks_and_errors": {"resistance": "This method missed its lab check. On sharp joins of 27 pairs of elemental metals, the main method differed from the resistances measured in cold, mostly sputtered multilayers by a factor of 1.8 on average, with 16 too high, and several off by over threefold. A magnet counted by a quarter of the sum of its two spins' resistances. Without the 4 pairs that mix most in those samples the mean factor was 1.6. Where two pairs' measurements differ by over 75%, it ordered them rightly 83% of the time. Through a layer of h-BN it was many orders of magnitude under the one measurement, whose transferred sheet may not have been in clean contact. We found no usable measurement for a conducting liner, a residue or a compound's join. As a second code, SIESTA with TBtrans repeated 88 of our smaller junctions in PBEsol, on the same structures and by the same formula. Of those, 53 had a liner or residue, and 81 were drawn at random. It gave no result on 2 more. It hadn't finished 2 more. Our DFT code's whole resistance differed from SIESTA's by a median 1.9%, and by at most 17%.", "adhesion": "Works of adhesion missed our lab check, on 12 similar pairs, nearly all with Cu. Clean cells at 0 K differed from the measurements, most of which were made hot, by 99% of their size on average (10 too high).", "our_tests_of_these_stacks": "In 12 stacks, longer leads with refined k-points moved the resistance by under 4%, but by 9% through graphene. In eight, denser k-points moved the work by under 1%. Relaxing 4 Å more of each lead moved the work by up to 3%, and the resistance by up to 4% in six joins and by 5, 9 and 21% through three crystalline films. In 11 such stacks drawn at random, a search of twice the effort from another seed found a form over 0.01 J/m² lower once, by 0.08 J/m². The match matters more: Mo(001) | TiN(001) | Mo(001) had about three times the resistance and twice the adhesion with Mo[100] along TiN[110], atom for atom, as with their cube axes aligned, at 8:9 cells.", "limits": "The film has no vacancies or grain boundaries, and its atoms are at rest, so it lacks a real film's own resistivity, and its resistance needn't rise with its thickness. A real liner is often amorphous, off its formula or oxidised. A small repeat has no widely spaced misfit dislocations, and fixes the crystals' orientation and strain."}, "layers_in_r²SCAN": {"lower Mo": {"crystal": "bcc", "surface_cells": 15, "principal_strains_in_the_plane_percent": [0.2, -0.5], "strain_along_the_normal_percent": 0.1}, "TaN": {"crystal": "WC type", "surface_cells": 14, "principal_strains_in_the_plane_percent": [0.9, -0.4], "height_from_its_lowest_atom_to_its_highest_A": 8.65, "mean_and_largest_distance_of_an_atom_from_its_crystal's_site_A": [0.04, 0.09], "least_angle_between_its_closest_rows_of_metal_atoms_and_those_of_the_crystal_below_deg": 0}, "upper Mo": {"crystal": "bcc", "surface_cells": 15, "principal_strains_in_the_plane_percent": [0.2, -0.5], "strain_along_the_normal_percent": 0.1, "least_angle_between_its_closest_rows_of_metal_atoms_and_those_of_the_crystal_below_deg": 0}, "atoms_added_to_the_lower_and_the_upper_lead's_perfect_face": [-1, -1]}, "resistance": {"by_method": {"r²SCAN": {"specific_resistance_fOhm_m2": 22.7, "conductance_per_fOhm_m2": 0.04235, "perfect_crystal's_ballistic_conductance_per_fOhm_m2": 1.15, "percent_of_channels_reflected": 96.3, "change_in_the_resistance_on_every_other_k_point_percent": 0.1}, "PBEsol": {"specific_resistance_fOhm_m2": 17.2, "conductance_per_fOhm_m2": 0.05543, "perfect_crystal's_ballistic_conductance_per_fOhm_m2": 1.19, "percent_of_channels_reflected": 95.4, "change_in_the_resistance_on_every_other_k_point_percent": 0.5}, "LAK": {"specific_resistance_fOhm_m2": 30.2, "conductance_per_fOhm_m2": 0.03216, "perfect_crystal's_ballistic_conductance_per_fOhm_m2": 1.1, "percent_of_channels_reflected": 97.1, "change_in_the_resistance_on_every_other_k_point_percent": -0.1}}, "range_across_methods_as_percent_of_their_mean": 55.5, "what_it_adds_to_a_via_of_10_by_10_nm_in_r²SCAN_ohm": 227}, "adhesion": {"TaN | upper Mo": {"work_of_adhesion_J_m2": {"r²SCAN": 5.26, "PBEsol": 5.69, "RPBE": 4.18}, "work_functions_of_the_parted_faces_in_r²SCAN_eV": {"lower half": 6.39, "upper half": 4.55}}}, "with_copper_for_comparison": {"Cu(111) | 7 atomic planes of N-terminated WC-type TaN(0001) | Cu(111)": {"specific_resistance_fOhm_m2": {"r²SCAN": 5.81, "PBEsol": 4.98, "LAK": 7.13}, "work_of_adhesion_J_m2": {"r²SCAN": 2.37, "PBEsol": 2.5, "RPBE": 1.2}}}, "bonds_and_charges_in_r²SCAN": {"lower Mo | TaN": {"spacing_of_the_two_first_layers_A": 1.42, "their_ranges_of_heights_A": [0.03, 0.04], "pairs_of_the_two_materials": {"Mo-N": {"shortest_A": 2.13, "within_2.59_A": {"per_nm2": 40.0, "mean_A": 2.21}}, "Mo-Ta": {"shortest_A": 2.82, "within_3.48_A": {"per_nm2": 13.3, "mean_A": 2.83}}}, "atoms_at_the_interface": {"lower Mo": {"Mo": {"atoms": 14, "mean_bader_charge_e": 0.69}}, "TaN": {"N": {"atoms": 14, "mean_bader_charge_e": -1.55}}}}, "TaN | upper Mo": {"spacing_of_the_two_first_layers_A": 1.42, "their_ranges_of_heights_A": [0.04, 0.04], "pairs_of_the_two_materials": {"N-Mo": {"shortest_A": 2.13, "within_2.59_A": {"per_nm2": 40.0, "mean_A": 2.21}}, "Ta-Mo": {"shortest_A": 2.82, "within_3.48_A": {"per_nm2": 13.3, "mean_A": 2.83}}}, "atoms_at_the_interface": {"TaN": {"N": {"atoms": 14, "mean_bader_charge_e": -1.55}}, "upper Mo": {"Mo": {"atoms": 14, "mean_bader_charge_e": 0.69}}}}, "the leads' deeper relaxed planes": {"lower Mo": {"Mo": {"atoms": 30, "mean_bader_charge_e": 0.01}}, "upper Mo": {"Mo": {"atoms": 30, "mean_bader_charge_e": 0.01}}}, "net_bader_charge_e_per_nm2": {"lower Mo": 9.2, "TaN": -18.5, "upper Mo": 9.2}}, "structure": {"about": "The relaxed slab. Its first 30 atoms and its next 30 are perfect crystal, which the lower and the upper lead continue.", "cell_A": [[7.735, 0.0, 0.0], [0.0, 13.5811, 0.0], [0.0, 0.0, 43.0]], "atoms_A": [["Mo", 5.157, 9.959, 8.731], ["Mo", 0.0, 10.865, 8.731], ["Mo", 2.578, 11.77, 8.731], ["Mo", 5.157, 12.676, 8.731], ["Mo", 0.0, 0.0, 8.731], ["Mo", 2.578, 0.905, 8.731], ["Mo", 5.157, 1.811, 8.731], ["Mo", 0.0, 2.716, 8.731], ["Mo", 2.578, 3.622, 8.731], ["Mo", 5.157, 4.527, 8.731], ["Mo", 0.0, 5.432, 8.731], ["Mo", 2.578, 6.338, 8.731], ["Mo", 5.157, 7.243, 8.731], ["Mo", 0.0, 8.149, 8.731], ["Mo", 2.578, 9.054, 8.731], ["Mo", 6.446, 9.054, 6.5], ["Mo", 1.289, 9.959, 6.5], ["Mo", 3.867, 10.865, 6.5], ["Mo", 6.446, 11.77, 6.5], ["Mo", 1.289, 12.676, 6.5], ["Mo", 3.867, 0.0, 6.5], ["Mo", 6.446, 0.905, 6.5], ["Mo", 1.289, 1.811, 6.5], ["Mo", 3.867, 2.716, 6.5], ["Mo", 6.446, 3.622, 6.5], ["Mo", 1.289, 4.527, 6.5], ["Mo", 3.867, 5.432, 6.5], ["Mo", 6.446, 6.338, 6.5], ["Mo", 1.289, 7.243, 6.5], ["Mo", 3.867, 8.149, 6.5], ["Mo", 7.469, 13.488, 33.641], ["Mo", 2.312, 0.812, 33.641], ["Mo", 4.89, 1.717, 33.641], ["Mo", 7.469, 2.623, 33.641], ["Mo", 2.312, 3.528, 33.641], ["Mo", 4.89, 4.434, 33.641], ["Mo", 7.469, 5.339, 33.641], ["Mo", 2.312, 6.244, 33.641], ["Mo", 4.89, 7.15, 33.641], ["Mo", 7.469, 8.055, 33.641], ["Mo", 2.312, 8.961, 33.641], ["Mo", 4.89, 9.866, 33.641], ["Mo", 7.469, 10.771, 33.641], ["Mo", 2.312, 11.677, 33.641], ["Mo", 4.89, 12.582, 33.641], ["Mo", 6.18, 0.812, 35.872], ["Mo", 1.023, 1.717, 35.872], ["Mo", 3.601, 2.623, 35.872], ["Mo", 6.18, 3.528, 35.872], ["Mo", 1.023, 4.434, 35.872], ["Mo", 3.601, 5.339, 35.872], ["Mo", 6.18, 6.244, 35.872], ["Mo", 1.023, 7.15, 35.872], ["Mo", 3.601, 8.055, 35.872], ["Mo", 6.18, 8.961, 35.872], ["Mo", 1.023, 9.866, 35.872], ["Mo", 3.601, 10.771, 35.872], ["Mo", 6.18, 11.677, 35.872], ["Mo", 1.023, 12.582, 35.872], ["Mo", 3.601, 13.488, 35.872], ["Mo", 7.302, 11.927, 15.481], ["Mo", 2.452, 12.905, 15.479], ["Mo", 5.285, 0.328, 15.486], ["Mo", 0.345, 1.318, 15.487], ["Mo", 3.132, 2.294, 15.478], ["Mo", 5.907, 3.257, 15.47], ["Mo", 0.918, 4.219, 15.466], ["Mo", 3.639, 5.187, 15.466], ["Mo", 6.343, 6.148, 15.467], ["Mo", 1.304, 7.106, 15.465], ["Mo", 3.99, 8.067, 15.459], ["Mo", 6.685, 9.033, 15.452], ["Mo", 1.673, 10.006, 15.454], ["Mo", 4.459, 10.976, 15.476], ["Mo", 2.625, 11.751, 13.12], ["Mo", 5.138, 12.675, 13.147], ["Mo", 7.674, 0.005, 13.189], ["Mo", 2.498, 0.914, 13.184], ["Mo", 5.069, 1.82, 13.16], ["Mo", 7.646, 2.721, 13.159], ["Mo", 2.493, 3.615, 13.17], ["Mo", 5.082, 4.503, 13.195], ["Mo", 7.683, 5.401, 13.219], ["Mo", 2.562, 6.305, 13.234], ["Mo", 5.183, 7.214, 13.242], ["Mo", 0.07, 8.126, 13.241], ["Mo", 2.683, 9.041, 13.231], ["Mo", 5.273, 9.949, 13.208], ["Mo", 0.1, 10.845, 13.158], ["Mo", 3.882, 10.843, 10.95], ["Mo", 6.448, 11.76, 10.95], ["Mo", 1.279, 12.673, 10.936], ["Mo", 3.85, 0.002, 10.929], ["Mo", 6.426, 0.907, 10.939], ["Mo", 1.269, 1.81, 10.953], ["Mo", 3.849, 2.721, 10.954], ["Mo", 6.431, 3.63, 10.954], ["Mo", 1.28, 4.536, 10.959], ["Mo", 3.867, 5.44, 10.968], ["Mo", 6.456, 6.341, 10.977], ["Mo", 1.309, 7.242, 10.981], ["Mo", 3.894, 8.143, 10.976], ["Mo", 6.473, 9.042, 10.964], ["Mo", 1.311, 9.938, 10.95], ["N", 4.104, 12.663, 16.883], ["N", 1.29, 11.676, 16.859], ["N", 6.23, 10.685, 16.863], ["N", 3.47, 9.706, 16.876], ["N", 0.722, 8.735, 16.886], ["N", 5.718, 7.766, 16.894], ["N", 2.989, 6.798, 16.896], ["N", 0.263, 5.83, 16.893], ["N", 5.268, 4.865, 16.891], ["N", 2.526, 3.904, 16.891], ["N", 7.507, 2.946, 16.895], ["N", 4.741, 1.987, 16.897], ["N", 1.96, 1.026, 16.898], ["N", 6.906, 0.059, 16.894], ["Ta", 4.621, 11.024, 18.296], ["Ta", 1.852, 10.053, 18.293], ["Ta", 6.829, 9.08, 18.295], ["Ta", 4.079, 8.109, 18.298], ["Ta", 1.333, 7.14, 18.299], ["Ta", 6.324, 6.171, 18.3], ["Ta", 3.579, 5.202, 18.301], ["Ta", 0.83, 4.234, 18.301], ["Ta", 5.809, 3.265, 18.303], ["Ta", 3.046, 2.296, 18.304], ["Ta", 0.276, 1.329, 18.304], ["Ta", 5.233, 0.359, 18.302], ["Ta", 2.449, 12.969, 18.297], ["Ta", 7.4, 11.995, 18.296], ["N", 4.106, 12.639, 19.743], ["N", 1.332, 11.669, 19.738], ["N", 6.295, 10.698, 19.739], ["N", 3.529, 9.727, 19.74], ["N", 0.768, 8.757, 19.742], ["N", 5.747, 7.786, 19.746], ["N", 2.994, 6.817, 19.748], ["N", 0.244, 5.847, 19.749], ["N", 5.228, 4.878, 19.749], ["N", 2.475, 3.909, 19.75], ["N", 7.452, 2.94, 19.75], ["N", 4.689, 1.97, 19.75], ["N", 1.92, 0.999, 19.749], ["N", 6.882, 0.028, 19.746], ["Ta", 4.646, 11.022, 21.184], ["Ta", 1.878, 10.052, 21.184], ["Ta", 6.849, 9.082, 21.186], ["Ta", 4.089, 8.113, 21.188], ["Ta", 1.333, 7.143, 21.188], ["Ta", 6.315, 6.173, 21.188], ["Ta", 3.562, 5.204, 21.188], ["Ta", 0.808, 4.234, 21.188], ["Ta", 5.787, 3.264, 21.187], ["Ta", 3.026, 2.293, 21.187], ["Ta", 0.261, 1.323, 21.185], ["Ta", 5.226, 0.352, 21.184], ["Ta", 2.455, 12.962, 21.182], ["Ta", 7.417, 11.992, 21.183], ["N", 4.118, 12.639, 22.62], ["N", 1.342, 11.669, 22.623], ["N", 6.302, 10.699, 22.628], ["N", 3.532, 9.729, 22.631], ["N", 0.766, 8.758, 22.632], ["N", 5.741, 7.788, 22.633], ["N", 2.986, 6.817, 22.631], ["N", 0.234, 5.847, 22.629], ["N", 5.219, 4.877, 22.627], ["N", 2.468, 3.908, 22.626], ["N", 7.448, 2.939, 22.625], ["N", 4.689, 1.97, 22.623], ["N", 1.925, 0.999, 22.621], ["N", 6.891, 0.029, 22.62], ["Ta", 4.643, 11.027, 24.073], ["Ta", 1.862, 10.054, 24.074], ["Ta", 6.825, 9.084, 24.076], ["Ta", 4.064, 8.113, 24.079], ["Ta", 1.312, 7.14, 24.076], ["Ta", 6.301, 6.17, 24.076], ["Ta", 3.557, 5.2, 24.075], ["Ta", 0.813, 4.231, 24.074], ["Ta", 5.8, 3.262, 24.073], ["Ta", 3.045, 2.294, 24.071], ["Ta", 0.284, 1.325, 24.068], ["Ta", 5.251, 0.357, 24.066], ["Ta", 2.475, 12.97, 24.066], ["Ta", 7.428, 11.999, 24.069], ["N", 4.153, 12.67, 25.473], ["N", 1.358, 11.698, 25.48], ["N", 6.284, 10.716, 25.499], ["N", 3.477, 9.725, 25.513], ["N", 0.703, 8.74, 25.5], ["N", 5.688, 7.766, 25.491], ["N", 2.945, 6.796, 25.483], ["N", 0.213, 5.827, 25.478], ["N", 5.222, 4.858, 25.479], ["N", 2.494, 3.892, 25.482], ["N", 7.492, 2.928, 25.482], ["N", 4.742, 1.97, 25.479], ["N", 1.981, 1.012, 25.475], ["N", 6.94, 0.051, 25.473], ["Mo", 2.271, 11.681, 29.203], ["Mo", 4.818, 12.588, 29.177], ["Mo", 7.384, 13.497, 29.201], ["Mo", 2.223, 0.819, 29.214], ["Mo", 4.803, 1.718, 29.21], ["Mo", 7.388, 2.608, 29.192], ["Mo", 2.246, 3.5, 29.166], ["Mo", 4.854, 4.4, 29.145], ["Mo", 7.472, 5.308, 29.134], ["Mo", 2.358, 6.218, 29.129], ["Mo", 4.978, 7.132, 29.134], ["Mo", 7.581, 8.046, 29.149], ["Mo", 2.425, 8.947, 29.184], ["Mo", 4.969, 9.844, 29.238], ["Mo", 7.485, 10.761, 29.246], ["Mo", 1.004, 12.585, 31.44], ["Mo", 3.581, 13.488, 31.425], ["Mo", 6.16, 0.813, 31.417], ["Mo", 1.006, 1.725, 31.419], ["Mo", 3.588, 2.631, 31.416], ["Mo", 6.174, 3.536, 31.409], ["Mo", 1.027, 4.44, 31.4], ["Mo", 3.616, 5.34, 31.392], ["Mo", 6.203, 6.241, 31.392], ["Mo", 1.051, 7.142, 31.4], ["Mo", 3.626, 8.039, 31.415], ["Mo", 6.199, 8.937, 31.423], ["Mo", 1.031, 9.849, 31.42], ["Mo", 3.597, 10.765, 31.427], ["Mo", 6.165, 11.676, 31.441], ["Mo", 0.853, 4.213, 26.907], ["Mo", 5.876, 3.247, 26.908], ["Mo", 3.141, 2.282, 26.905], ["Mo", 0.377, 1.32, 26.897], ["Mo", 5.328, 0.352, 26.887], ["Mo", 2.538, 12.95, 26.883], ["Mo", 7.461, 11.951, 26.889], ["Mo", 4.599, 10.955, 26.89], ["Mo", 1.722, 9.999, 26.891], ["Mo", 6.65, 9.04, 26.907], ["Mo", 3.898, 8.064, 26.923], ["Mo", 1.196, 7.096, 26.917], ["Mo", 6.244, 6.131, 26.911], ["Mo", 3.553, 5.173, 26.907]]}, "run_times": ["r²SCAN relaxation of a bulk crystal, in our DFT code (1 atoms): 5 s on 8 vCPUs (AMD EPYC).", "r²SCAN relaxation of a bulk crystal, in our DFT code (2 atoms): 9 s on 16 vCPUs (AMD EPYC).", "r²SCAN relaxation of the bulk crystals on their common plane lattice, in our DFT code (2 atoms): 78 s on 16 vCPUs (AMD EPYC).", "search for the stack's forms with the learned potentials PET-MAD-XS and PET-MAD, 2 runs (246 atoms): 1,717 to 2,522 s each on 16 vCPUs (AMD EPYC, Intel Xeon).", "r²SCAN relaxation of the stack, in our DFT code, 5 runs (246 to 247 atoms): 98 to 187 s each on one H200.", "r²SCAN single point of a strained bulk crystal, in our DFT code (1 atoms): 55 s on 16 vCPUs (AMD EPYC).", "r²SCAN relaxation of the stack, in our DFT code (245 atoms): 131 s on one H100.", "r²SCAN single point, in our DFT code, 3 runs (75 to 246 atoms): 52 to 216 s each on one H200.", "r²SCAN relaxation of one of the parted halves, in our DFT code, 2 runs (75 to 172 atoms): 15 to 34 s each on one H200.", "PBEsol relaxation of a bulk crystal, in our DFT code (1 atoms): 5 s on 8 vCPUs (AMD EPYC).", "PBEsol single point, in our DFT code, 3 runs (75 to 246 atoms): 24 to 93 s each on one H200.", "RPBE relaxation of a bulk crystal, in our DFT code (1 atoms): 5 s on 8 vCPUs (AMD EPYC).", "RPBE single point, in our DFT code, 3 runs (75 to 246 atoms): 29 to 92 s each on one H200.", "PBEsol single point of a strained bulk crystal, in our DFT code (1 atoms): 40 s on 16 vCPUs (AMD EPYC).", "RPBE single point of a strained bulk crystal, in our DFT code (1 atoms): 34 s on 16 vCPUs (AMD EPYC).", "r²SCAN transmission in our DFT code (396 atoms): 280 s on one H200.", "PBEsol transmission in our DFT code (396 atoms): 233 s on one H200.", "LAK transmission in our DFT code (396 atoms): 309 s on one H200."]}